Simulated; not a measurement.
{"title": "On NiCl₂(10-14) with one added NiCl₂ unit, one Ni atom takes 2 acac in exchange for the surface's halide", "sort": "ligand exchange", "process": "A model of a step in thermal atomic layer etching. Materials and reagents are varied systematically, so this pair needn't be a known or workable etch.", "surface": "NiCl₂(10-14) with one added NiCl₂ unit. The reacting atom is the added Ni. As prepared it has 4 Cl as neighbours, of which 1 Cl is terminal. But the starting surface here is a rebuilt form that a search found, 0.07 eV below the prepared one in r²SCAN+rVV10, in which the Ni atom has moved 2.9 Å and has 4 Cl as neighbours.", "notation": "Each energy is that of its equation's right side less the left, so it's negative where energy is released. What isn't in square brackets is a gas. acac is acetylacetonate.", "series": [{"series": "On chlorides, heavier halides and chlorinated surfaces, a metal atom takes 2 acac in exchange for the surface's halide", "what_changes": "the surface", "here": "NiCl₂(10-14) with one added NiCl₂ unit"}, {"series": "On NiCl₂(10-14) with one added NiCl₂ unit, one Ni atom takes 2 of an anionic ligand in exchange for the surface's halide", "what_changes": "the ligand", "here": "acac"}, {"series": "On NiCl₂(10-14) with one added NiCl₂ unit, one Ni atom takes one acac after another", "what_changes": "their number", "here": 2}, {"series": "On chlorides, heavier halides and chlorinated surfaces, a metal atom takes as many acac as its valence", "what_changes": "the surface", "here": "NiCl₂(10-14) with one added NiCl₂ unit"}], "method": {"slab": "The slab was cut from the crystal, at r²SCAN+rVV10's lattice, as a stoichiometric and nonpolar one whose ending the learned potential PET-MAD chose. Both its sides were relaxed in r²SCAN+rVV10 before its lowest atoms were held. One formula unit was then put on top, in the lowest place that the potential found, as a model of a rough surface. Its ions start in high spin, all parallel. The searches for lower electronic states keep that order, and no Hubbard U is used. For this record DFT relaxed all but the 18 held atoms of the slab's 75 (Ni₂₅Cl₅₀), in a periodic cell of 12.48 by 12.48 Å at 112° (1.44 nm²) that is 30 Å high.", "dft": "Plane-wave PAW DFT in our DFT code, with a cutoff of 570 eV (around which the plane waves fade out), the Γ point alone, Gaussian smearing of 0.02 eV and a dipole correction. Each gas is one molecule in a box, at the same cutoff. Structures were converged on r²SCAN+rVV10's own forces, to 0.03 eV/Å unless a doubt says otherwise, by our optimiser, in which a learned potential only chooses the next point. Each energy is then a single point with a search for lower electronic states, magnetic ones included. The values in HSE06-D3(BJ), rev-vdW-DF2, RPBE and ωB97M-V are such single points on r²SCAN+rVV10's structures, and not those methods' own minima or saddles. RPBE has no dispersion term, so can put a state that dispersion binds, as it does a large adsorbed molecule, far too high.", "search": "Each changed surface was searched with the potential PET-MAD-S 1.6, learned from r²SCAN without spin, with D3(BJ) added, in 144 to 480 relaxations from random starts, short hot dynamics, ligands placed anew and hops of anions. That potential was shown Mg in place of Ni, and Zn for the reacting atom. The lowest forms were then annealed and ranked again by a second learned potential, for further starts. Only forms in which every ligand is whole and bonded to the reacting atom, and no other metal atom has moved by over 1.6 Å, were counted. Those counts include a deeper search, from new starts and with more moves of anions, for the surface with 2 acac on its Ni atom and 2 Cl fewer and the surface without its Ni atom and 2 Cl. The vacancy was also searched without the limit on moves, which gained 0.1 eV at most. More starts were then made from these states' forms and their relatives' (with other ligands, or more or fewer, on this slab or a like one), and most were first relaxed and ranked with a second learned potential. Such a start led DFT to the given form of [the starting surface]. This record's counts and times leave out that ranking, and the starts that weren't kept. Molecules' shapes and spins were searched with the learned potential OrbMol-v2. DFT relaxed the lowest one or few of each, and its own lowest is given. A lower form may exist.", "crystal": "The bulk crystal is NiCl₂ in the space group R-3m, relaxed in r²SCAN+rVV10, with a 7×7×7 mesh of k-points. It starts as a ferromagnet, and its largest moment in μB ends at 1.7 in HSE06-D3(BJ), 1.5 in RPBE, 1.4 in rev-vdW-DF2, 1.6 in r²SCAN+rVV10 and 1.7 in ωB97M-V."}, "known_errors": ["This sort missed our check against the temperatures at which chlorosilanes and TiCl₄ begin to etch fluoride powders, which tests only an order. Over 17 cases, the energy of an atom's whole removal from one flat face in r²SCAN+rVV10 put 28 of 38 like pairs (74%) in the measured order, where the mark was 75% and chance gives 50%. Those cases rest on seven slabs, and no other ligand or sort of surface was tested.", "A search with twice the effort and another seed led DFT to a form of one of the changed surfaces over 0.1 eV lower in 11 of 46 repeated cases (by up to 1.33 eV). Those repeats were made without any deeper search. On halides, slabs with 1.5 to 2.1 times the atoms changed 12 cases' energies by 0.076 eV on average (2.1% of their mean size), and by at most 0.22. VASP, on the same structures and where it found the same total moments, changed 26 cases' energies by 0.035 eV on average (1.3% of their mean size), and by at most 0.18. A finer k-mesh changed 24 cases' energies by 0.007 eV on average (0.2% of their mean size), and by at most 0.08.", "With two or more ligands on the atom, one search alone can miss a far lower form. ", "Molecules and crystals passed our check of the changes between like cases, against measured or tabulated enthalpies, which include the vibrations that these energies lack. r²SCAN+rVV10's mean errors, with their shares of the enthalpies' mean size, were 0.17 eV (5%) for 19 sublimations of halides, 0.10 eV (9%) for 13 gaseous dimers and adducts, 0.31 eV (33%) for 9 gas reactions that each exchange two to four F for Cl (half of it from InF₃ alone) and 0.33 eV (35%) for 4 reactions that form gaseous acetylacetonates. In the first two groups its values mostly lie above the enthalpies. On r²SCAN+rVV10's structures the four shares were 4, 8, 50 and 52% in HSE06-D3(BJ); 11, 10, 39 and 46% in rev-vdW-DF2; 43, 42, 41 and 53% in RPBE; 4, 5, 35 and 24% in ωB97M-V.", "Energies are electronic ones, extrapolated to no smearing, with no zero-point, thermal or entropy terms and no spin–orbit coupling. They hold for this slab and coverage, and the slab's size wasn't varied for this case.", "These are differences between minima. No barrier was calculated, nor any decomposition of the ligands, and each gas is the one written molecule, though some would condense or form larger ones."], "values": [{"quantity": "energy to take up the last ligand from its acid", "definition": "[the surface with 1 acac on its Ni atom and 1 Cl fewer] + Hacac → [the surface with 2 acac on its Ni atom and 2 Cl fewer] + HCl", "eV": {"r²SCAN+rVV10": -0.21, "HSE06-D3(BJ)": -0.09, "rev-vdW-DF2": -0.02, "RPBE": 0.74, "ωB97M-V": -0.36}, "agreement": "The 4 methods with dispersion agree on the sign, and span 0.34 eV, or 162% of r²SCAN+rVV10's value. RPBE, without dispersion, has the opposite sign to r²SCAN+rVV10."}, {"quantity": "energy for the atom to leave with its ligands", "definition": "[the surface with 2 acac on its Ni atom and 2 Cl fewer] → [the surface without its Ni atom and 2 Cl] + Ni(acac)₂", "eV": {"r²SCAN+rVV10": 1.77, "HSE06-D3(BJ)": 1.91, "rev-vdW-DF2": 0.76, "RPBE": -0.76, "ωB97M-V": 2.15}, "agreement": "The 4 methods with dispersion agree on the sign, and span 1.39 eV, or 79% of r²SCAN+rVV10's value. RPBE, without dispersion, has the opposite sign to r²SCAN+rVV10."}, {"quantity": "energy for the atom to leave as its plain halide", "definition": "[the starting surface] → [the surface without its Ni atom and 2 Cl] + NiCl₂", "eV": {"r²SCAN+rVV10": 1.54, "HSE06-D3(BJ)": 1.44, "rev-vdW-DF2": 1.03, "ωB97M-V": 1.49}}, {"quantity": "energy of the whole removal from this site", "definition": "[the starting surface] + 2 Hacac → [the surface without its Ni atom and 2 Cl] + Ni(acac)₂ + 2 HCl", "eV": {"r²SCAN+rVV10": 0.83, "HSE06-D3(BJ)": 1.14, "rev-vdW-DF2": 0.15, "ωB97M-V": 0.99}}, {"quantity": "energy of the whole removal from the bulk crystal", "definition": "[one Ni atom's share of the bulk crystal] + 2 Hacac → Ni(acac)₂ + 2 HCl", "eV": {"r²SCAN+rVV10": 1.9, "HSE06-D3(BJ)": 2.26, "rev-vdW-DF2": 1.15, "RPBE": 0.58, "ωB97M-V": 2.11}, "agreement": "The 4 methods with dispersion agree on the sign, and span 1.11 eV, or 58% of r²SCAN+rVV10's value. RPBE, without dispersion, has the same sign as r²SCAN+rVV10."}], "notes": ["With 1 acac, the Ni atom has moved 3.9 Å from its place in the rebuilt surface.", "With 2 acac, a form with a ligand on a neighbouring atom may lie lower.", "With 2 acac, the Ni atom has moved 3.7 Å from its place in the rebuilt surface.", "For Ni(acac)₂, a form whose total moment is 2 μB larger lies only 0.26 eV higher in r²SCAN+rVV10. The other methods didn't calculate it.", "In rev-vdW-DF2 a slab has next to no gap where r²SCAN+rVV10 gives it one, so those values are less sure.", "HSE06-D3(BJ)'s values are less sure, since the program warned of the surface with 1 acac on its Ni atom and 1 Cl fewer (dispersion reference change).", "RPBE's values are less sure, since the program warned of the starting surface (lower energy magnetic state)."], "states": {"about": "All of these are r²SCAN+rVV10's, unless a key names another method. An atom's number is its place in the cell, and a bonded neighbour is any atom within about 1.3 times the sum of the covalent radii. Atoms' moments are Hirshfeld's. A slab's gap and edges are those of the whole thin slab at its k-points, surface states and underside included, so they aren't the material's own. Where a molecule has no bound empty level, its LUMO is a state of its box. The dipole is the whole cell's, and is positive where its positive end is on top. Numbers differ from state to state. Positions are those of the reacting atom, its ligands and their bonded neighbours, or of the atoms around a vacancy, with the vacuum along +z.", "each": [{"state": "the starting surface", "formula": "Ni₂₅Cl₅₀", "other_starts_relaxed_by_dft_lie_higher_by_eV": [0.07], "bonded_neighbours_Å": {"Ni73": "Cl74 2.17, Cl75 2.17, Cl66 2.31, Cl57 2.39"}, "bonds_that_tie_it_to_the_surface_Å": {"Ni73": [2.17, 2.17, 2.31, 2.39]}, "bader_charges_e": {"Ni73": 1.08}, "moments_muB": {"cell": 50.0, "Ni73": 1.66, "sizes on the other Ni": "1.59 to 1.62"}, "gap_eV": {"r²SCAN+rVV10": 1.29, "HSE06-D3(BJ)": 3.14}, "band_edges_from_the_vacuum_eV": {"r²SCAN+rVV10": {"highest_filled": -6.88, "lowest_empty": -5.59}, "HSE06-D3(BJ)": {"highest_filled": -7.68, "lowest_empty": -4.53}}, "dipole_e_Å": -0.1, "positions_Å": "Cl57 4.58 16.04 13.82; Cl66 2.78 13.38 14.08; Ni73 3.72 14.78 15.66; Cl74 5.49 13.60 16.13; Cl75 1.97 15.98 16.12"}, {"state": "the surface with 1 acac on its Ni atom and 1 Cl fewer", "formula": "Ni₂₅C₅H₇O₂Cl₄₉", "other_starts_relaxed_by_dft_lie_higher_by_eV": [0.0, 0.05, 0.15], "bonded_neighbours_Å": {"Ni73": "O75 1.88, O81 1.94, Cl74 2.24, Cl61 2.26"}, "bonds_that_tie_it_to_the_surface_Å": {"Ni73": [2.24, 2.26]}, "ligands'_bonds_to_metal_atoms_Å": ["acac: O75–Ni73 1.88, O81–Ni24 2.10, O81–Ni73 1.94"], "rise_from_its_starting_place_Å": 0.3, "bader_charges_e": {"Ni73": 1.2, "O75": -1.19, "O81": -1.21, "sum over the ligands": -0.56}, "moments_muB": {"cell": 50.0, "Ni73": 1.64, "sizes on the other Ni": "1.59 to 1.62"}, "gap_eV": {"r²SCAN+rVV10": 1.68, "HSE06-D3(BJ)": 3.56}, "dipole_e_Å": 0.86}, {"state": "the surface with 2 acac on its Ni atom and 2 Cl fewer", "formula": "Ni₂₅C₁₀H₁₄O₄Cl₄₈", "other_starts_relaxed_by_dft_lie_higher_by_eV": [0.0, 0.07, 0.15], "bonded_neighbours_Å": {"Ni73": "O94 1.94, O80 1.97, O74 1.98, O88 2.04, Cl61 2.32"}, "bonds_that_tie_it_to_the_surface_Å": {"Ni73": [2.32]}, "ligands'_bonds_to_metal_atoms_Å": ["acac: O74–Ni23 2.09, O74–Ni73 1.98, O80–Ni73 1.97", "acac: O88–Ni24 2.08, O88–Ni73 2.04, O94–Ni73 1.94"], "rise_from_its_starting_place_Å": 0.27, "bader_charges_e": {"Ni73": 1.29, "O74": -1.22, "O80": -1.19, "O88": -1.22, "O94": -1.21, "sum over the ligands": -1.25}, "moments_muB": {"cell": 50.0, "Ni73": 1.65, "sizes on the other Ni": "1.59 to 1.62"}, "gap_eV": {"r²SCAN+rVV10": 1.24, "HSE06-D3(BJ)": 3.24}, "band_edges_from_the_vacuum_eV": {"r²SCAN+rVV10": {"highest_filled": -5.1, "lowest_empty": -3.85}, "HSE06-D3(BJ)": {"highest_filled": -6.04, "lowest_empty": -2.79}}, "dipole_e_Å": 1.0, "positions_Å": "Ni23 4.98 13.64 13.67; Ni24 7.92 11.73 13.74; Cl61 5.58 11.30 13.63; Ni73 5.56 11.56 15.94; O74 5.15 13.50 15.75; C75 4.27 13.97 16.59; C76 4.52 15.38 17.04; C77 3.20 13.25 17.06; C78 2.86 11.92 16.65; C79 1.46 11.46 16.87; O80 3.65 11.13 16.09; H81 4.60 16.04 16.18; H82 5.48 15.41 17.55; H83 3.74 15.74 17.70; H84 2.49 13.77 17.69; H85 1.39 10.38 16.79; H86 0.83 11.91 16.09; H87 1.07 11.80 17.84; O88 7.56 11.92 15.78; C89 8.18 12.54 16.73; C90 9.46 13.25 16.41; C91 7.73 12.56 18.05; C92 6.59 11.91 18.56; C93 6.36 11.88 20.04; O94 5.71 11.34 17.85; H95 9.79 13.85 17.25; H96 9.34 13.89 15.54; H97 10.23 12.52 16.17; H98 8.36 13.08 18.76; H99 7.16 12.36 20.60; H100 6.27 10.84 20.36; H101 5.41 12.36 20.26"}, {"state": "Hacac", "formula": "C₅H₈O₂", "bonded_neighbours_Å": {"H1": "O8 1.03"}, "bader_charges_e": {"H1": 0.65, "O8": -1.2}}, {"state": "HCl", "formula": "HCl", "bonded_neighbours_Å": {"H1": "Cl2 1.28"}, "bader_charges_e": {"H1": 0.29, "Cl2": -0.29}}, {"state": "the surface without its Ni atom and 2 Cl", "formula": "Ni₂₄Cl₄₈", "other_starts_relaxed_by_dft_lie_higher_by_eV": [0.0], "bonded_neighbours_Å": {"Cl57": "Ni16 2.41, Ni22 2.41, Ni23 2.41", "Cl65": "Ni22 2.30, Ni23 2.30", "Ni22": "Cl64 2.30, Cl65 2.30, Cl46 2.32, Cl55 2.41, Cl57 2.41", "Ni23": "Cl60 2.30, Cl65 2.30, Cl48 2.32, Cl72 2.41, Cl57 2.41", "Cl72": "Ni19 2.41, Ni23 2.41, Ni24 2.41", "Ni24": "Cl60 2.30, Cl61 2.30, Cl58 2.32, Cl72 2.41, Cl59 2.41", "Ni19": "Cl53 2.38, Cl50 2.39, Cl51 2.39, Cl58 2.39, Cl48 2.39, Cl72 2.41"}, "moments_muB": {"cell": 48.0, "sizes on the other Ni": "1.59 to 1.62"}, "gap_eV": {"r²SCAN+rVV10": 1.77, "HSE06-D3(BJ)": 3.66}, "dipole_e_Å": -0.01, "positions_Å": "Ni19 12.09 2.51 11.15; Ni22 6.80 3.92 13.48; Ni23 9.66 1.99 13.48; Ni24 12.52 0.06 13.48; Cl57 9.17 4.35 13.55; Cl65 7.41 1.73 13.86; Cl72 12.03 2.42 13.55"}, {"state": "Ni(acac)₂", "formula": "NiC₁₀H₁₄O₄", "other_starts_relaxed_by_dft_lie_higher_by_eV": [0.26], "bonded_neighbours_Å": {"Ni1": "O2 1.83, O22 1.83, O8 1.83, O16 1.83"}, "bader_charges_e": {"Ni1": 1.12, "O2": -1.15, "O8": -1.15, "O16": -1.15, "O22": -1.15}, "homo_lumo_gap_eV": {"r²SCAN+rVV10": 2.27, "HSE06-D3(BJ)": 4.25}, "positions_Å": "Ni1 9.99 9.51 11.00; O2 8.49 8.48 10.81; C3 7.89 8.23 9.72; C4 6.68 7.36 9.86; C5 8.28 8.70 8.46; C6 9.40 9.51 8.29; C7 9.79 9.99 6.93; O8 10.17 9.90 9.23; H9 6.19 7.17 8.91; H10 5.97 7.83 10.54; H11 6.97 6.41 10.32; H12 7.70 8.42 7.60; H13 9.11 9.63 6.16; H14 10.80 9.66 6.70; H15 9.80 11.09 6.92; O16 11.50 10.53 11.20; C17 12.10 10.78 12.29; C18 13.31 11.66 12.15; C19 11.71 10.31 13.54; C20 10.59 9.50 13.72; C21 10.20 9.01 15.08; O22 9.82 9.11 12.78; H23 13.02 12.61 11.69; H24 13.80 11.84 13.10; H25 14.02 11.18 11.46; H26 12.29 10.59 14.41; H27 9.19 9.34 15.31; H28 10.19 7.92 15.09; H29 10.88 9.37 15.85"}, {"state": "NiCl₂", "formula": "NiCl₂", "bonded_neighbours_Å": {"Ni1": "Cl3 2.04, Cl2 2.04"}, "bader_charges_e": {"Ni1": 0.99, "Cl3": -0.49}, "moments_muB": {"molecule": 2.0, "Ni1": 1.55, "Cl2": 0.22, "Cl3": 0.22}}]}, "run_times": ["r²SCAN+rVV10 relaxation in our DFT code, with the learned potential PET-MAD choosing the steps, 13 runs (72 to 101 atoms): 136 to 673 s each on 16 vCPUs (AMD EPYC, Intel Xeon, Intel Xeon 6975P-C).", "r²SCAN+rVV10 single point in our DFT code, with a search for lower electronic states, 13 runs (72 to 101 atoms): 109 to 458 s each on 16 vCPUs (AMD EPYC, AMD EPYC 9755, Intel Xeon).", "search for low forms with the learned potential PET-MAD and D3(BJ), 7 runs (72 to 101 atoms): 688 to 2,320 s each on 16 vCPUs (AMD EPYC, Intel Xeon).", "search for low forms with the learned potential PET-MAD and D3(BJ) (75 atoms): 799 s on 32 vCPUs (AMD EPYC).", "rev-vdW-DF2 single point in our DFT code, with a search for lower electronic states, 4 runs (72 to 101 atoms): 93 to 314 s each on 16 vCPUs (AMD EPYC, AMD EPYC 9755).", "RPBE single point in our DFT code, with a search for lower electronic states, 4 runs (72 to 101 atoms): 63 to 120 s each on 16 vCPUs (AMD EPYC, AMD EPYC 9755, Intel Xeon).", "HSE06-D3(BJ) single point in our DFT code, with a search for lower electronic states (75 atoms): 23 s on one H100.", "ωB97M-V single point in our DFT code, with a search for lower electronic states (75 atoms): 65 s on one H100.", "anneals by molecular dynamics, and relaxations with a learned potential, and not DFT, 4 runs (72 to 101 atoms): 84 to 128 s each on one shared H100.", "HSE06-D3(BJ) single point in our DFT code, with a search for lower electronic states, 3 runs (72 to 101 atoms): 20 to 28 s each on one H200.", "ωB97M-V single point in our DFT code, with a search for lower electronic states, 3 runs (72 to 101 atoms): 67 to 73 s each on one H200.", "search for a molecule's low forms with the learned potential OrbMol-v2, 4 runs (2 to 29 atoms): 9 to 1,037 s each on 8 vCPUs (AMD EPYC).", "r²SCAN+rVV10 relaxation of a molecule in our DFT code, with the learned potential OrbMol-v2 choosing the steps, 6 runs (2 to 29 atoms): 13 to 1,921 s each on 16 vCPUs (AMD EPYC).", "r²SCAN+rVV10 single point of a molecule in our DFT code, with a search for lower electronic states, 3 runs (2 to 15 atoms): 37 to 88 s each on 8 vCPUs (AMD EPYC).", "rev-vdW-DF2 single point of a molecule in our DFT code, with a search for lower electronic states, 3 runs (2 to 15 atoms): 21 to 54 s each on 8 vCPUs (AMD EPYC).", "RPBE single point of a molecule in our DFT code, with a search for lower electronic states, 3 runs (2 to 15 atoms): 9 to 25 s each on 8 vCPUs (AMD EPYC).", "HSE06-D3(BJ) single point of a molecule in our DFT code, with a search for lower electronic states, 2 runs (3 to 15 atoms): 13 s each on one H200.", "ωB97M-V single point of a molecule in our DFT code, with a search for lower electronic states, 2 runs (3 to 15 atoms): 21 to 22 s each on one H200.", "HSE06-D3(BJ) single point of a molecule in our DFT code, with a search for lower electronic states (2 atoms): 17 s on 8 vCPUs (AMD EPYC).", "ωB97M-V single point of a molecule in our DFT code, with a search for lower electronic states (2 atoms): 60 s on 8 vCPUs (AMD EPYC).", "r²SCAN+rVV10 single point of a molecule in our DFT code, with a search for lower electronic states, 2 runs (29 atoms): 105 to 143 s each on 16 vCPUs (AMD EPYC).", "rev-vdW-DF2 single point of a molecule in our DFT code, with a search for lower electronic states (29 atoms): 65 s on 16 vCPUs (AMD EPYC).", "RPBE single point of a molecule in our DFT code, with a search for lower electronic states (29 atoms): 30 s on 16 vCPUs (AMD EPYC).", "HSE06-D3(BJ) single point of a molecule in our DFT code, with a search for lower electronic states (29 atoms): 38 s on one H100.", "ωB97M-V single point of a molecule in our DFT code, with a search for lower electronic states (29 atoms): 172 s on one H100.", "r²SCAN+rVV10 single point of the bulk crystal in our DFT code, with a search for lower electronic states (3 atoms): 4 s on 16 vCPUs (AMD EPYC).", "rev-vdW-DF2 single point of the bulk crystal in our DFT code, with a search for lower electronic states (3 atoms): 5 s on 16 vCPUs (AMD EPYC).", "RPBE single point of the bulk crystal in our DFT code, with a search for lower electronic states (3 atoms): 4 s on 16 vCPUs (AMD EPYC).", "HSE06-D3(BJ) single point of the bulk crystal in our DFT code, with a search for lower electronic states (3 atoms): 46 s on 16 vCPUs (AMD EPYC).", "ωB97M-V single point of the bulk crystal in our DFT code, with a search for lower electronic states (3 atoms): 14 s on one H200."]}